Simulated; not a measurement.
{"formula": "La3AuGa3", "space_group": "C2/m", "property": "electric field gradients and quadrupole couplings", "method": {"name": "r²SCAN", "program": "dft", "known_error": "These runs use's own PAW data, which differ from the ground state's."}, "notes": ["The gradients are for atoms at rest. Vzz is the tensor's principal value of largest size. A coupling is the size of eQVzz/h, for the isotope's tabulated quadrupole moment Q (Stone, IAEA, INDC(NDS)-0833, 2021). A site's number counts its element's sites in the structure's order.", "Spin–orbit coupling is left out, which can move the gradients at and beside Au. In our tests it moved some heavy elements' by next to nothing, and Bi's in Bi₂Se₃ by over half."], "structure": {"cell": {"a": 11.123, "b": 4.62, "c": 15.253, "beta": 110.81}, "sites": [["La", "4i", 0.0195, 0, 0.2696], ["La", "4i", 0.1799, 0, 0.5754], ["La", "4i", 0.3248, 0, 0.887], ["Au", "4i", 0.3803, 0, 0.1155], ["Ga", "4i", 0.0786, 0, 0.9569], ["Ga", "4i", 0.3144, 0, 0.275], ["Ga", "4i", 0.4719, 0, 0.576]], "relaxed_in": "r²SCAN", "starting_structure": "a calculated one from the Alexandria database"}, "values": {"sites": {"La1": {"Vzz_1e21_V_per_m2": -6.01, "asymmetry": 0.8, "isotope": "139La", "quadrupole_coupling_size_MHz": 30.0, "highest_NQR_line_MHz": 5.98}, "La2": {"Vzz_1e21_V_per_m2": 5.13, "asymmetry": 0.36, "isotope": "139La", "quadrupole_coupling_size_MHz": 25.5, "highest_NQR_line_MHz": 5.4}, "La3": {"Vzz_1e21_V_per_m2": 4.62, "asymmetry": 0.8, "isotope": "139La", "quadrupole_coupling_size_MHz": 23.0, "highest_NQR_line_MHz": 4.6}, "Au": {"Vzz_1e21_V_per_m2": 32.1, "asymmetry": 0.29, "Vzz_axis": "at 90° to its shortest bond (to Ga)", "isotope": "197Au", "quadrupole_coupling_size_MHz": 425, "highest_NQR_line_MHz": 216}, "Ga1": {"Vzz_1e21_V_per_m2": 4.67, "asymmetry": 0.24, "isotope": "69Ga", "quadrupole_coupling_size_MHz": 19.3, "highest_NQR_line_MHz": 9.76}, "Ga2": {"Vzz_1e21_V_per_m2": -3.29, "asymmetry": 0.58, "isotope": "69Ga", "quadrupole_coupling_size_MHz": 13.6, "highest_NQR_line_MHz": 7.18}, "Ga3": {"Vzz_1e21_V_per_m2": -2.58, "asymmetry": 0.65, "isotope": "69Ga", "quadrupole_coupling_size_MHz": 10.7, "highest_NQR_line_MHz": 5.7}}}, "ground_state": {"method": "r²SCAN", "program": "dft", "energy_above_hull_meV_per_atom": 47, "magnetic_order": "none"}, "notes_on_the_results": {"notes": ["By Löwdin's projections in the DFT code, Au's d orbitals hold 9.53 electrons, and dxy + dx²−y² − (dxz + dyz)/2 − dz² is −0.03, with z along the axis of Vzz. These counts move charge from anions to cations, so they compare only between sites with like neighbours, and to about 0.03 electron. A positive imbalance makes Vzz more positive, but uneven p orbitals, which aren't counted, often outweigh it.", "The gradient at Au is less sure than the known error says. Those of linear gold(I) were 11 to 38% too small, and those of square-planar gold(III) up to 1.9 mm/s off, most of all where the measured one is near zero.", "At La1, La2, La3, Ga1, Ga2 and Ga3, a coarser mesh of k-points may change the gradient by up to a quarter, or by 0.04 × 10²¹ V/m² where it is small."]}, "run_times": {"this_property": ["r²SCAN single point with electric field gradients (14 atoms, 540 k-points): 40 s on 16 vCPUs (Intel Xeon).", "r²SCAN single point with electric field gradients on a coarser k-mesh as a check (14 atoms, 288 k-points): 2.5 min on 4 vCPUs (Intel Xeon).", "r²SCAN single point (14 atoms, 288 k-points): 22 s on 16 vCPUs (AMD EPYC).", "Together these used 27 vCPU-minutes."]}}